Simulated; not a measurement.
{"formula": "BaMg3(CO3)4", "space_group": "R32", "property": "point defect", "of": {"defect": "Ni on Mg's site"}, "method": {"name": "HSE06 supercell at one k-point, with the atoms held where r²SCAN left them after a search in PBEsol, and corrected for its size", "program": "VASP 6.6.1, with our DFT code for the band gap and the permittivities, and pydefect 0.10.1 for the correction", "known_error": "Twelve levels of V to Ni in five semiconductors, none an oxide or halide, lay 0.2 eV too near the valence band on average and up to 0.75."}, "notes": ["Charges from +2 to −4 were calculated, in a supercell of 80 atoms whose images lie 9.6 Å apart. There, at one mean-value k-point, away from Γ, VASP relaxed 39 defect structures with PBEsol, and then, with r²SCAN, the best at each charge that the defect held. A relaxation stops, often at its first step in the second functional, once it is predicted to gain under 4 meV more in the first or 8 meV in the second, and that gain is counted. One that runs out of steps may have up to 50 meV left. The size correction (after Kumagai and Oba) uses a static permittivity of 8 to 20 by axis.", "An electron that might trap itself beside it wasn't sought. Only the nearest neighbours are listed, so longer bonds may be left out.", "The remaining notes are on the crystal's structure and ground state.", "The gap in r²SCAN is typically 20 to 30% too narrow, by our tests."], "caution": "Some of these results are doubtful; see the notes after them.", "values": {"host_band_gap_eV": 6.81, "stable_charges": null, "transition_levels": [{"charges": "+1/0", "above_valence_band_eV": null, "below_conduction_band_eV": null}, {"charges": "0/-1", "above_valence_band_eV": 4.98, "below_conduction_band_eV": 1.83}, {"charges": "-1/-2", "above_valence_band_eV": 5.87, "below_conduction_band_eV": 0.94}, {"charges": "-2/-4", "above_valence_band_eV": 6.34, "below_conduction_band_eV": 0.48}]}, "structure": {"cell": {"a": 9.638, "c": 8.128}, "sites": [["Ba", "3a", 0, 0, 0], ["Mg", "9d", 0.5488, 0, 0], ["C", "3b", 0, 0, 0.5], ["C", "9e", 0.4496, 0, 0.5], ["O", "9e", 0.5854, 0, 0.5], ["O", "9e", 0.8659, 0, 0.5], ["O", "18f", 0.0121, 0.2164, 0.2007]], "relaxed_in": "r²SCAN", "starting_structure": "a calculated one from the Alexandria database"}, "ground_state": {"method": "r²SCAN", "program": "our DFT code", "energy_above_hull_meV_per_atom": 36, "magnetic_order": "none"}, "notes_on_the_results": {"notes": ["VASP then ran HSE06 on eight of the defect's structures and on the perfect cell, with the atoms held. Those are the states that were stable in r²SCAN or might become so, with any other spin that lay lowest in PBEsol but that neither of the two could hold, and the hybrid hasn't tested any other charge. The valence-band top is the perfect cell's highest level, moved by r²SCAN's step from its k-point to the true top, and the gap of 6.8 eV is HSE06's by our DFT code.", "The study in r²SCAN has these doubts. At a charge of +1, but for the move of the valence-band top to HSE06's, holes are bound hardly more deeply than in the perfect crystal, if at all, and may lie on the host. So that charge isn't counted. Whether a charge more positive than 0 is stable isn't known, since that turns on an energy that this method can't give. The hybrid ran only on its structures, so a level beside a charge of +1 isn't settled here either.", "As the Fermi level rises through the gap, the defect's charge seems to go from +1 to 0, then −1, then −2, then −4. (+1/0) isn't settled, and came out 0.06 eV above the valence-band top and 6.76 eV below the conduction-band bottom. (0/−1) lies 4.98 eV above the valence-band top and 1.83 eV below the conduction-band bottom. (−1/−2) lies 5.87 eV above the valence-band top and 0.94 eV below the conduction-band bottom. (−2/−4) lies 6.34 eV above the valence-band top and 0.48 eV below the conduction-band bottom. It takes more than one electron at once (negative U), and there the charge −3 lies 0.63 eV higher.", "Counting from the valence-band top, the study from r²SCAN's energies, in the same gap, has (+1/0) at 0.79 eV; (0/−1) at 4.95 eV; (−1/−2) at 5.69 eV; (−2/−4) at 6.17 eV. Not all of that study's levels are settled.", "At a charge of 0, with two unpaired electrons and 89% of the atoms' spin on one Ni, it has 6 O at 2.01 to 2.15 Å, where Mg had 6 O at 2.02 to 2.15 Å. At a charge of −1, with one unpaired electron and 94% of the atoms' spin on one Ni, it has 4 O at 2.03 to 2.13 Å, where Mg had 6 O at 2.02 to 2.15 Å (of which 2 O are now 2.55 Å away). At a charge of +1, with one unpaired electron and 68% of the atoms' spin on one Ni, it has 6 O at 1.99 to 2.17 Å, where Mg had 6 O at 2.02 to 2.15 Å. At a charge of −2, with two unpaired electrons and 58% of the atoms' spin on one Ni, it has 4 O at 2.02 to 2.15 Å, where Mg had 6 O at 2.02 to 2.15 Å (of which 2 O are now 2.52 to 2.57 Å away). At a charge of −4, with four unpaired electrons and 33% of the atoms' spin on one Ni, it has 4 O at 1.97 to 2.18 Å, where Mg had 6 O at 2.02 to 2.15 Å (of which 2 O are now 2.51 to 2.59 Å away).", "At a charge of +2 the run of a structure that isn't among the stable ones in r²SCAN didn't finish soundly, and is left out.", "Where Ni has a partly filled d or f shell, its levels are less sure, since its structures and spins come from semilocal functionals, and a hybrid too can misplace such a shell. At a charge of +2 a state with two unpaired electrons lay lowest in PBEsol, but had some of its charge in a band. So the one that was kept, with no unpaired electrons, may be an excited state, and that charge more stable than it seems.", "In r²SCAN another spin lay about as low at a charge of +1, −2 and −4. The hybrid may not have been run with that spin, so such a charge may be more stable than it seems here.", "In the study in r²SCAN, the last electron at a charge of −1, −2 and −4 is bound hardly more deeply, if at all, than one that traps itself in the perfect crystal, which gains 1.82 eV with its self-interaction avoided. So it may belong or pass to the host, and those charges may not be stable. HSE06 often makes so wide a gap too narrow, by a few tenths of an eV or, in the widest, by over 2 eV, so levels may lie further from one edge or both than is given, and one just inside the true gap may be missed."]}, "run_times": {"this_property": ["Our DFT code, r²SCAN single point (20 atoms, 54 k-points): 11 s on 4 vCPUs (AMD EPYC).", "Our DFT code, HSE06 single point with band energies (20 atoms, 3×3×3 k-mesh, bands at 4 k-points): 45 s on 16 vCPUs (AMD EPYC).", "Our DFT code, r²SCAN single point with band energies (20 atoms, 100 k-points, bands at 4 k-points): 13 s on 4 vCPUs (AMD EPYC).", "Our DFT code, r²SCAN DFPT Γ-point phonons, permittivity and Born charges with their ground state (20 atoms, 54 k-points, further k-points of its own for the field's response): 33 s on 16 vCPUs (AMD EPYC).", "pydefect, finite-size charge corrections, 50 runs: 1 to 3 s each on 4 vCPUs, summing to 1.8 min.", "Its runs, timed or not, include those on the perfect crystal, and the semilocal search for the defect's structures."]}}